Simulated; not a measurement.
{"formula": "MgCu14Ga", "space_group": "Amm2", "property": "orbital make-up of the electronic states", "method": {"name": "r²SCAN, with Löwdin's projections of the states", "program": "our DFT code", "known_error": "In our tests on 61 crystals, our DFT code and VASP agreed within 0.05 eV on a centre and 1 point on a share nine times in ten, but another choice of orbitals often changes a share by 10 to 60% of itself, and typically moves a centre by 0.1 eV, or by 0.3 for an early metal's d and 0.7 for a metal's p."}, "notes": ["Our DFT code projects the states on free atoms' orbitals, made orthogonal by Löwdin's method, and our own script averages over energy, so counts and shares are approximate.", "A shell's centre is the mean energy of the middle 80% of its filled states, over all its element's atoms, and its marks are the means around their 10% and 90% points. Its count includes its share of the bonds, so a formally empty shell has one too.", "Energies are from the Fermi level, and states are counted down to −12 eV, or −17 for Ga 4s and Ga 4p. A shell may have gaps between its marks, so its centre is a mean and needn't be a level. Weight in a distant band can pull a mark far out, and the centre too.", "Densities of states are of both spins, and are converged to about 5%, except beside narrow peaks and in dips. Those at the Fermi level are averaged over about 0.1 eV, so beside a steep edge they take in its tail."], "caution": "Some of these results are doubtful; see the notes after them.", "values": {"filled_shells": {"Cu 3d": {"electrons_per_atom": 9.8, "centre_eV": -3.1, "lower_mark_eV": -4.6, "upper_mark_eV": -1.9}, "Ga 4s": {"electrons_per_atom": 1.4, "centre_eV": -7.26, "lower_mark_eV": -9.8, "upper_mark_eV": -1.4}, "Ga 4p": {"electrons_per_atom": 3.1, "centre_eV": -4.01, "lower_mark_eV": -7.1, "upper_mark_eV": -0.7}}, "states_at_the_fermi_level_per_eV_per_atom": 0.32, "mean_states_per_eV_per_atom_in_ranges_from_the_fermi_level": {"−1.5 to 0 eV": 0.36, "−0.3 to 0 eV": 0.31, "0 to 0.3 eV": 0.3, "0 to 1.5 eV": 0.26}, "shares_at_the_fermi_level_percent": {"Cu 3d": 29, "Ga 4p": 10, "Ga 4s": 2, "the rest": 60}, "states_at_the_fermi_level_per_eV_per_atom_of_its_element": {"Cu 3d": 0.11, "Ga 4s": 0.086, "Ga 4p": 0.51}}, "structure": {"cell": {"a": 8.362, "b": 5.226, "c": 8.78}, "sites": [["Mg", "2a", 0, 0, 0], ["Cu", "2b", 0.5, 0, 0.1559], ["Cu", "2b", 0.5, 0, 0.655], ["Cu", "4c", 0.2493, 0, 0.3257], ["Cu", "4c", 0.2573, 0, 0.8254], ["Cu", "4d", 0, 0.2479, 0.7489], ["Cu", "4e", 0.5, 0.2478, 0.405], ["Cu", "8f", 0.2572, 0.2486, 0.578], ["Ga", "2a", 0, 0, 0.5012]], "relaxed_in": "r²SCAN", "starting_structure": "a calculated one from the Alexandria database"}, "ground_state": {"method": "r²SCAN", "program": "our DFT code", "energy_above_hull_meV_per_atom": 53, "magnetic_order": "none"}, "notes_on_the_results": {"notes": ["Within 1.5 eV of the Fermi level the density of states, per eV and atom and averaged over about 0.1 eV, is highest (0.51) at the lower end of that range. Within 1.5 eV of the Fermi level it is lowest (0.24) at the upper end of that range.", "The rest of the states lies in shells that aren't named, such as most elements' outer s, or in no orbital, as between the atoms. At the Fermi level it is so large that the named shells are a poor description. Most metals' empty p shells aren't projected on, so their neighbours' counts and shares take in part of that weight."]}, "run_times": {"this_property": ["Our DFT code, r²SCAN single point with density of states (16 atoms, 320 k-points, 1,800-point k-mesh for the density of states): 3.4 min on 16 vCPUs (Intel Xeon)."]}}